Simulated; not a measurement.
{"formula": "Ba2ScAlSe5", "space_group": "Cmc2_1", "property": "band gap under pressure", "method": {"name": "r²SCAN+rVV10, from cells of slightly less and more volume with the shape and atoms relaxed, at 0 K", "program": "dft", "known_error": "In our tests of r²SCAN on nine mostly stiff crystals without moments, the gap's dE/d ln V was on average 1.0 eV from the measured one and its dE/dP 7 meV per GPa, though a soft crystal's error per GPa can be many times that."}, "notes": ["The remaining notes are on the crystal's structure and ground state.", "The gap in r²SCAN+rVV10 is typically 20 to 30% too narrow, by our tests."], "structure": {"cell": {"a": 4.107, "b": 18.557, "c": 13.191}, "sites": [["Ba", "4a", 0, 0.1207, 0], ["Ba", "4a", 0, 0.1304, 0.3662], ["Sc", "4a", 0, 0.2075, 0.661], ["Al", "4a", 0, 0.4378, 0.2542], ["Se", "4a", 0, 0.0498, 0.6521], ["Se", "4a", 0, 0.2955, 0.0291], ["Se", "4a", 0, 0.3124, 0.306], ["Se", "4a", 0, 0.3462, 0.6806], ["Se", "4a", 0, 0.5, 0.4079]], "relaxed_in": "r²SCAN+rVV10", "starting_structure": "a calculated one from the Alexandria database"}, "values": {"gap_slope_with_pressure_meV_per_GPa": -65.5, "gap_slope_with_log_volume_eV": 2.77, "least_direct_gap_slope_with_log_volume_eV": 2.2, "hydrostatic_bulk_modulus_GPa": 42.2}, "ground_state": {"method": "r²SCAN+rVV10", "program": "dft", "energy_above_hull_meV_per_atom": 9, "band_gap_eV": 1.85, "magnetic_order": "none"}, "notes_on_the_results": {"notes": ["With 2% less and more volume (steps of 0.02 in ln V), and the shape and atoms relaxed, the pressure changes by +0.89 and −0.80 GPa, which is a bulk modulus of 42.2 GPa. Each 1% of volume changes a by 0.21%, b by 0.45% and c by 0.33%.", "The r²SCAN+rVV10 gap changes by −57 meV when squeezed and by +53 meV when stretched, so dE/d ln V is 2.77 eV and dE/dP is −65.5 meV per GPa.", "The least direct gap changes by −46 meV when squeezed and by +42 meV when stretched, so its dE/d ln V is 2.20 eV and its dE/dP is −52.1 meV per GPa."]}, "run_times": {"this_property": ["r²SCAN+rVV10 relaxation in a fixed cell, 8 runs (18 atoms, 80 k-points): from 31 s (3 steps) to 62 s (5 steps) on 16 vCPUs (AMD EPYC), summing to 5.9 min.", "r²SCAN+rVV10 single point with band energies, 3 runs (18 atoms, 20 k-points, bands at 54 k-points): 20 to 23 s each on 16 vCPUs (AMD EPYC), summing to 64 s.", "Together these used 1.9 vCPU-hours."]}}